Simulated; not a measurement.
{"formula": "La2AgGa10", "space_group": "I4/mmm", "property": "optical response and colour of a metal", "method": {"name": "r²SCAN", "program": "dft", "known_error": "In our tests on 21 metals, its reflectance near 633 nm missed the measured one by 4 percentage points in the median, but by 19 to 28 in copper, TiN and AuAl₂, and in an earlier test by 38 in VN."}, "notes": ["The spectrum is that of independent particles, without local fields or spin–orbit coupling. The free electrons' damping isn't calculated, but taken as 0.1 eV. The transitions between bands are smeared by 0.1 eV, and their lifetimes, which would smooth peaks and dips, are left out.", "A reflectance is a flat surface's at normal incidence, and the colour is that of its mirror reflection in daylight. They and ε are means over polarisations. The film is free-standing and has that mean ε, and the sunlight is AM1.5G. The sphere is far smaller than the wavelength, and a value for a range is a mean over photon energy. The dip is the lowest clear local minimum from 390 to 750 nm, and its place is only rough.", "r²SCAN misplaces the f levels of La, so the transitions from or to them are unreliable.", "The lowest plasmon is taken as the first energy at which ε₁ rises through zero with an ε₂ under 2, or under 5 if that zero is sharp. The strongest peak of energy loss can lie far higher. Over 8 eV ε₁ often grazes zero, so the plasmon can be many eV wide, and another zero could have counted. Its energy hasn't been tested against measurement."], "structure": {"cell": {"a": 4.511, "c": 25.608}, "sites": [["La", "4e", 0, 0, 0.1476], ["Ag", "2a", 0, 0, 0], ["Ga", "4d", 0, 0.5, 0.25], ["Ga", "4e", 0, 0, 0.3014], ["Ga", "4e", 0, 0, 0.397], ["Ga", "8g", 0, 0.5, 0.0526]], "relaxed_in": "r²SCAN", "starting_structure": "a guess, made by putting other elements into another crystal's structure, and relaxing or resizing it with learned potentials"}, "values": {"unscreened_plasma_energy_of_free_electrons_eV": 4.49, "least_unscreened_plasma_energy_over_polarisations_eV": 1.96, "polarisation_of_plasmon_and_onset": "across c", "lowest_plasmon_eV": 13.39, "interband_onset_eV": null, "reflectance_percent": {"450 nm": 64, "550 nm": 62, "633 nm": 64, "650 nm": 64}, "permittivity_at_633_nm": {"ε1": -5.4, "ε2": 30}, "dip_in_reflectance": {"wavelength_nm": 540, "reflectance_percent": 62}, "interband_ε2": {"0.5 eV": 86, "0.75 eV": 45, "1 eV": 39, "1.25 eV": 39, "1.5 eV": 34, "2 eV": 29, "3 eV": 19, "5 eV": 6.0}, "plasmonic_quality_−ε1/ε2_at_633_nm": 0.18, "colour_CIELAB": {"L*": 83, "a*": 1, "b*": -1, "C*": 1}, "sunlight_absorbed_by_an_opaque_piece_percent": 34, "daylight_through_a_10_nm_film_percent": 15, "width_of_hyperbolic_range_eV": 0.0, "absorption_of_a_small_sphere_in_water_um2_per_um3": {"400 to 700 nm": 10, "700 to 1350 nm": 3.5}, "mean_interband_ε2_from_800_to_2500_nm": 44}, "ground_state": {"method": "r²SCAN", "program": "dft", "energy_above_hull_meV_per_atom": 0, "magnetic_order": "none"}, "notes_on_the_results": {"notes": ["The free electrons' plasma energy is 4.49 eV (5.3 across c and 2.0 along c). The plasmon is given for light polarised across c, where the crystal conducts best. With the transitions between bands, the lowest plasmon lies at 13.39 eV, where that polarisation's ε₁ rises through zero and ε₂, with the free electrons' part, is 0.30.", "For light polarised across c, the ε₂ of the transitions between bands is already over 1 at 0.3 eV, the lowest energy that is looked at, so no onset is given. A clear window, in which it stays under 1 just above the plasmon, is looked for only where the plasmon lies under 5 eV.", "At 633 nm, by axis, ε is −9.5 + 29i across c and 2.9 + 31i along c. Depending on the polarisation, it reflects 66% across c and 59% along c, a contrast of 7 points.", "The absorption of a small sphere of it in water has no strong, clear peak between 0.5 and 5 eV, but rises to 76 μm² per μm³ by 5 eV. The sphere's plasmon needs ε₁ near −3.5 and a small ε₂.", "From 0.3 eV, the lowest energy that is looked at, to 2.40 eV, ε₁ is negative for one polarisation and positive for another. But to count as hyperbolic it has to be larger in size than ε₂ in both, and no such range is 0.05 eV wide. Within that stretch it comes nearest at 0.91 eV, where ε is −23 + 45i across c and 17 + 32i along c."]}, "run_times": {"this_property": ["r²SCAN single point with independent-particle optics (13 atoms, 256 k-points, 128-point k-mesh for the optics, 187 bands, k·p interpolation between the k-points): 2.0 min on 4 vCPUs (AMD EPYC)."]}}